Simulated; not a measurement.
{"formula": "LaBiCu2O2S2", "space_group": "P4mm", "property": "point defect", "of": {"defect": "Mg on La's site"}, "method": {"name": "r²SCAN supercell at one k-point, searched from several starting structures in PBEsol, corrected for its size, and set against HSE06's band edges", "program": "VASP 6.6.1, with our DFT code for the band edges and the permittivity, and pydefect 0.10.1 for the correction", "known_error": "Twenty-four acceptors' levels were 0.26 eV from measured ones on average, and mostly too deep; formation energies were 0.5 eV off for Schottky and Frenkel pairs, nearly all in halides, and a like calculation of neutral oxygen vacancies was 0.8 eV off."}, "notes": ["Charges from +1 to −1 were calculated, in a supercell of 64 atoms whose images lie 11.1 Å apart. There, at one mean-value k-point, away from Γ, VASP relaxed eight defect structures with PBEsol, and then, with r²SCAN, the best at each charge that the defect held. A relaxation stops, often at its first step in the second functional, once it is predicted to gain under 4 meV more in the first or 8 meV in the second, and that gain is counted. One that runs out of steps may have up to 50 meV left. The size correction (after Kumagai and Oba) uses a static permittivity of 22 to 44 by axis.", "Only the nearest neighbours are listed, so longer bonds may be left out.", "The remaining notes are on the crystal's structure and ground state.", "r²SCAN binds monovalent Cu in oxides too weakly against divalent Cu and the metal, by about 0.1 eV for each Cu atom in our test against measurement. So it makes Cu₂O unstable against CuO and Cu, though the real one is stable.", "The ground state's two gaps alone don't show whether spin–orbit coupling has inverted the bands.", "r²SCAN puts Cu's and Ag's filled d levels too high, so such a compound's gap is typically 0.6 to 1.1 eV too narrow, and can close.", "With spin–orbit coupling a gap in r²SCAN is usually too narrow, unless the bands are inverted, so it needn't be nearer the real one than the gap without."], "caution": "Some of these results are doubtful; see the notes after them.", "values": {"host_band_gap_eV": 1.42, "stable_charges": [0, -1], "transition_levels": [{"charges": "0/-1", "above_valence_band_eV": 0.02, "below_conduction_band_eV": 1.4, "kind": "shallow acceptor"}], "formation_energy_with_fermi_level_at_valence_band_top_eV": {"0": 1.27, "-1": 1.29}, "formation_energy_with_fermi_level_in_mid_gap_eV": 0.58, "growth_for_these_energies": {"favours_the_defect": "most", "chemical_potentials_from_elements_at_0_K_eV": {"Mg": -3.65, "La": -6.09}, "in_equilibrium_with": ["elemental Cu", "solid BiCuOS from OQMD", "solid LaCuOS from the Materials Project", "solid MgO from the Materials Project", "solid BiCuS₂ from the Materials Project", "solid La₂O₂(SO₄) from the Materials Project"]}}, "structure": {"cell": {"a": 3.924, "c": 8.579}, "sites": [["La", "1a", 0, 0, 0], ["Bi", "1b", 0.5, 0.5, 0.2965], ["Cu", "2c", 0.5, 0, 0.6567], ["O", "2c", 0.5, 0, 0.1614], ["S", "1a", 0, 0, 0.5071], ["S", "1b", 0.5, 0.5, 0.8286]], "relaxed_in": "r²SCAN", "starting_structure": "a calculated one from the Open Quantum Materials Database"}, "ground_state": {"method": "r²SCAN", "program": "our DFT code", "energy_above_hull_meV_per_atom": 2, "magnetic_order": "none"}, "notes_on_the_results": {"notes": ["Aligned by the mean electrostatic potential, HSE06's valence-band top lies 0.66 eV below r²SCAN's, and its conduction-band bottom 0.01 eV above r²SCAN's, whose gap is 0.75 eV with the supercell's settings. These values leave out spin–orbit coupling, which narrows the ground state's gap by 0.22 eV. Unless it is said below, a deep level stays put while those edges move, so its depth changes by that edge's shift.", "The level (0/−1) is shallow: no deeper state of its hole was found by a search that began in PBEsol, and a hydrogen-like model with a calculated band mass of 2.1 free-electron masses binds it by roughly 0.023 eV.", "At a charge of −1, it has 4 O at 1.98 Å, where La had 4 O at 2.40 Å and 4 S at 3.14 Å (of which 4 S are now 3.67 to 3.71 Å away), and lies 0.9 Å off the site.", "These energies put the crystal 2 meV per atom above its competing phases of other formulas, which is within the functional's error, so it is taken as level with them, which narrows the chemical potentials' range or fixes them.", "With the Fermi level at the valence-band top, the formation energy is 4.08 eV at a charge of +1. By these runs that charge is never stable, and in a larger cell the defect may not keep it.", "O₂ is taken as no richer than at 1000 K and 1 bar, and all else is at 0 K. With the Fermi level less than 0.13 eV below the conduction-band bottom its energy is below zero, so it would form until it had pushed the Fermi level back."]}, "run_times": {"this_property": ["Our DFT code, r²SCAN single point, 2 runs (8 atoms): 11 s (64 k-points) and 16 s (294 k-points) on 4 vCPUs (Intel Xeon).", "Our DFT code, HSE06 single point (8 atoms, 128 k-points): 41 s on 16 vCPUs (Intel Xeon).", "Our DFT code, r²SCAN single point with band energies (8 atoms, 128 k-points, bands at 4 k-points): 11 s on 4 vCPUs (Intel Xeon).", "Our DFT code, r²SCAN DFPT Γ-point phonons, permittivity and Born charges with their ground state (8 atoms, 294 k-points, further k-points of its own for the field's response): 53 s on 16 vCPUs (AMD EPYC).", "pydefect, finite-size charge corrections, 7 runs: 2 to 3 s each on 4 vCPUs, summing to 15 s.", "Its runs, timed or not, include those on the perfect crystal, and any on an element, but not those behind its hull of competing phases."]}}